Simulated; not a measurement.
{"formula": "Sr2LaRuO6", "space_group": "P2_1/c", "property": "magnetic ground state among collinear orders", "method": {"name": "r²SCAN", "program": "dft", "known_error": "On insulators without a U in our tests, it told rightly whether a magnet has a net moment or is an antiferromagnet in 124 of 135, missed measured ordered moments by 0.4 μB on average, and gave an order to 9 of 22 that really have none. Its competing phases and elements may have used one too. Put on one zero, their energies agreed within 0.13 meV per atom in nine of ten, but about one magnetic run in fifty ended in another state."}, "notes": ["The moments are spins alone, and a site's is that within a sphere whose radius is about 0.4 of its atom's shortest bond. That holds only a third to three quarters of a 4d or 5d ion's spin.", "A label such as O1 counts that element's sites, in the structure's order."], "caution": "Some of these results are doubtful; see the notes after them.", "values": {"magnetic_order": "antiferromagnetic", "kind_of_order_is_decided_in_this_method": true, "net_moment_μB_per_formula_unit": 0.0, "site_moments_μB": {"Ru": [1.63, -1.63], "O1": [0.1, -0.1], "O2": [0.11, -0.11], "O3": [0.1, -0.1]}, "list_of_orders": [{"order": "the ground state's order (spins opposed in none of the Ru–Ru pairs at 5.86 Å, all at 5.89 Å and none at 6.00 Å)", "energy_meV_per_magnetic_atom": -24}, {"order": "spins opposed in all of the Ru–Ru pairs at 5.86 Å, half at 5.89 Å and all at 6.00 Å", "energy_meV_per_magnetic_atom": -24}, {"order": "spins opposed in all of the Ru–Ru pairs at 5.86 Å, all at 5.89 Å and none at 6.00 Å", "energy_meV_per_magnetic_atom": -21}, {"order": "spins opposed in none of the Ru–Ru pairs at 5.86 Å, half at 5.89 Å and all at 6.00 Å", "energy_meV_per_magnetic_atom": -21}, {"order": "parallel spins", "energy_meV_per_magnetic_atom": 0}]}, "structure": {"cell": {"a": 5.857, "b": 5.997, "c": 10.134, "beta": 124.49}, "sites": [["Sr", "4e", 0.2641, 0.0468, 0.7502], ["La", "2a", 0, 0, 0], ["Ru", "2d", 0.5, 0, 0.5], ["O", "4e", 0.1832, 0.0331, 0.2761], ["O", "4e", 0.2784, 0.6858, 0.0466], ["O", "4e", 0.3742, 0.2314, 0.054]], "relaxed_in": "r²SCAN", "starting_structure": "a calculated one from the Alexandria database"}, "ground_state": {"method": "r²SCAN", "program": "dft", "energy_above_hull_meV_per_atom": 25}, "notes_on_the_results": {"notes": ["By their coarse meshes of k-points, the list's energies can be several meV off.", "Spins are parallel out to 5.86 Å, and opposed in all of the Ru–Ru pairs at 5.89 Å and in all at 5.95 Å. The spins form alternating (001) layers, 4.2 Å apart.", "This is the lowest state found from nine collinear starts. The list's distances and energies, per Ru, are from rougher runs with fewer k-points, on the structure relaxed from parallel spins. With the full k-points, and relaxed only where that promised a gain, this state lies 24 meV per Ru below parallel spins. Relaxing this order promised next to no gain, so its structure is the one to which the parallel start relaxed. The list leaves out further states, from −18.0 up.", "Without a U, the gap in r²SCAN of a compound with moments on an open d shell can be several times too narrow.", "The ground state leaves out spin–orbit coupling, which is strong on Ru, and can change or remove the moments, and with them the order and any gap."]}}